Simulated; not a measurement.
{"formula": "Mg2HfO4", "space_group": "C2/m", "property": "point defect", "of": {"defect": "Al on Hf's site"}, "method": {"name": "HSE06 supercell at one k-point, with the atoms held where r²SCAN left them after a search in PBEsol, and corrected for its size", "program": "VASP 6.6.1, with our DFT code for the band gap and the permittivities, and pydefect 0.10.1 for the correction", "known_error": "Only two deep acceptors' levels were checked, which were 0.06 and 0.13 eV deeper than measured; it binds localised holes less deeply than our study in r²SCAN, by up to 2 eV in the widest gaps."}, "notes": ["Charges from +1 to −1 were calculated, in a supercell of 63 atoms whose images lie 9.8 Å apart. There, at one mean-value k-point, away from Γ, VASP relaxed ten defect structures with PBEsol, and then, with r²SCAN, the best at each charge that the defect held. A relaxation stops, often at its first step in the second functional, once it is predicted to gain under 4 meV more in the first or 8 meV in the second, and that gain is counted. One that runs out of steps may have up to 50 meV left. The size correction (after Kumagai and Oba) uses a static permittivity of 5.6 to 19.1 by axis.", "Only the nearest neighbours are listed, so longer bonds may be left out.", "The remaining notes are on the crystal's structure and ground state.", "The gap in r²SCAN is typically 20 to 30% too narrow, by our tests."], "caution": "Some of these results are doubtful; see the notes after them.", "structure": {"cell": {"a": 10.979, "b": 3.302, "c": 5.133, "beta": 106.39}, "sites": [["Mg", "4i", 0.3538, 0, 0.4777], ["Hf", "2a", 0, 0, 0], ["O", "4i", 0.1628, 0, 0.3217], ["O", "4i", 0.4478, 0, 0.2057]], "relaxed_in": "r²SCAN", "starting_structure": "a calculated one from the Alexandria database"}, "values": {"host_band_gap_eV": 5.49, "stable_charges": [0, -1], "further_charges_may_be_stable": true, "transition_levels": [{"charges": "0/-1", "above_valence_band_eV": 0.94, "below_conduction_band_eV": 4.54}]}, "ground_state": {"method": "r²SCAN", "program": "our DFT code", "energy_above_hull_meV_per_atom": 90, "magnetic_order": "none"}, "notes_on_the_results": {"notes": ["VASP then ran HSE06 on two of the defect's structures and on the perfect cell, with the atoms held. Those are the states that were stable in r²SCAN or might become so, and the hybrid hasn't tested any other charge. The valence-band top is the perfect cell's highest level, moved by r²SCAN's step from its k-point to the true top, and the gap of 5.5 eV is HSE06's by our DFT code. These values leave out spin–orbit coupling, which hardly changes the ground state's gap.", "As the Fermi level rises through the gap, the defect's charge goes from 0 to −1. (0/−1) lies 0.94 eV above the valence-band top and 4.54 eV below the conduction-band bottom. No positive state was found to be stable in the gap (but no starting structure put a second hole into the first one's distortion).", "Counting from the valence-band top, the study from r²SCAN's energies, in the same gap, has (0/−1) at 1.62 eV. That study's energy at a charge of 0 isn't plain r²SCAN's, whose self-interaction tends to spread a carrier. The trapped hole's energy is taken from its orbital, as calculated in the same structure without that carrier.", "At a charge of −1, it has 6 O at 1.90 to 2.10 Å, where Hf had 6 O at 2.06 to 2.12 Å. At a charge of 0, with one unpaired electron and 71% of the atoms' spin on one O, it has 6 O at 1.87 to 2.11 Å, where Hf had 6 O at 2.06 to 2.12 Å.", "With self-interaction taken out, the study in r²SCAN traps a hole 1.62 eV from the valence-band top, at a charge of 0. Methods can differ by half an eV or more on such a carrier, even on one structure.", "HSE06 often makes so wide a gap too narrow, by a few tenths of an eV or, in the widest, by over 2 eV, so levels may lie further from one edge or both than is given, and one just inside the true gap may be missed."]}, "run_times": {"this_property": ["Our DFT code, r²SCAN single point (7 atoms, 120 k-points): 6 s on 4 vCPUs (AMD EPYC).", "Our DFT code, HSE06 single point with band energies (7 atoms, 72 k-points, bands at 1 k-point): 24 s on 16 vCPUs (AMD EPYC).", "Our DFT code, r²SCAN single point with band energies (7 atoms, 225 k-points, bands at 4 k-points): 8 s on 4 vCPUs (AMD EPYC).", "Our DFT code, r²SCAN DFPT Γ-point phonons, permittivity and Born charges with their ground state (7 atoms, 120 k-points, further k-points of its own for the field's response): 14 s on 16 vCPUs (AMD EPYC).", "pydefect, finite-size charge corrections, 19 runs: 2 to 4 s each on 4 vCPUs (AMD EPYC), summing to 56 s.", "Its runs, timed or not, include those on the perfect crystal, and the semilocal search for the defect's structures."]}}